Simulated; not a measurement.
{"formula": "Y3Au2In3", "space_group": "P-62m", "property": "optical response and colour of a metal", "method": {"name": "r²SCAN", "program": "dft", "known_error": "In our tests on 21 metals, its reflectance near 633 nm missed the measured one by 4 percentage points in the median, but by 19 to 28 in copper, TiN and AuAl₂, and in an earlier test by 38 in VN."}, "notes": ["The spectrum is that of independent particles, without local fields or spin–orbit coupling. The free electrons' damping isn't calculated, but taken as 0.1 eV. The transitions between bands are smeared by 0.1 eV, and their lifetimes, which would smooth peaks and dips, are left out.", "A reflectance is a flat surface's at normal incidence, and the colour is that of its mirror reflection in daylight. They and ε are means over polarisations. The film is free-standing and has that mean ε, and the sunlight is AM1.5G. The sphere is far smaller than the wavelength, and a value for a range is a mean over photon energy. The dip is the lowest clear local minimum from 390 to 750 nm, and its place is only rough.", "r²SCAN puts the filled d bands of Au too high, so any transitions from them begin too low, in a true metal by some tenths of an eV.", "The lowest plasmon is taken as the first energy at which ε₁ rises through zero with an ε₂ under 2, or under 5 if that zero is sharp. The strongest peak of energy loss can lie far higher. Over 8 eV ε₁ often grazes zero, so the plasmon can be many eV wide, and another zero could have counted. Its energy hasn't been tested against measurement."], "values": {"unscreened_plasma_energy_of_free_electrons_eV": 4.08, "least_unscreened_plasma_energy_over_polarisations_eV": 3.08, "polarisation_of_plasmon_and_onset": "along c", "lowest_plasmon_eV": 12.83, "interband_onset_eV": null, "reflectance_percent": {"450 nm": 48, "550 nm": 49, "633 nm": 64, "650 nm": 65}, "permittivity_at_633_nm": {"ε1": -8.3, "ε2": 15}, "dip_in_reflectance": {"wavelength_nm": 510, "reflectance_percent": 46}, "interband_ε2": {"0.5 eV": 51, "0.75 eV": 38, "1 eV": 39, "1.25 eV": 40, "1.5 eV": 33, "2 eV": 14, "3 eV": 14, "5 eV": 5.0}, "plasmonic_quality_−ε1/ε2_at_633_nm": 0.56, "colour_CIELAB": {"L*": 77, "a*": 9, "b*": 4, "C*": 10}, "sunlight_absorbed_by_an_opaque_piece_percent": 38, "daylight_through_a_10_nm_film_percent": 32, "width_of_hyperbolic_range_eV": 0.0, "absorption_of_a_small_sphere_in_water_um2_per_um3": {"400 to 700 nm": 19, "700 to 1350 nm": 3.8}, "mean_interband_ε2_from_800_to_2500_nm": 40}, "structure": {"cell": {"a": 7.743, "c": 3.738}, "sites": [["Y", "3f", 0.4113, 0, 0], ["Au", "2d", "1/3", "2/3", 0.5], ["In", "3g", 0.7678, 0, 0.5]], "relaxed_in": "r²SCAN", "starting_structure": "a calculated one from the Alexandria database"}, "ground_state": {"method": "r²SCAN", "program": "dft", "energy_above_hull_meV_per_atom": 17, "magnetic_order": "none"}, "notes_on_the_results": {"notes": ["The free electrons' plasma energy is 4.08 eV (3.1 across c and 5.6 along c). The plasmon is given for light polarised along c, where the crystal conducts best. That polarisation's ε₁ first rises through zero at 2.33 eV, but with an ε₂ of 6.5 that is too damped to count as a plasmon. The lowest zero that is sharp, or has little loss, is the plasmon at 12.83 eV.", "For light polarised along c, the ε₂ of the transitions between bands is already over 1 at 0.3 eV, the lowest energy that is looked at, so no onset is given. A clear window, in which it stays under 1 just above the plasmon, is looked for only where the plasmon lies under 5 eV.", "At 633 nm, depending on the polarisation, it reflects 62% across c and 67% along c, a contrast of 5 points.", "Between 0.5 and 5 eV, a small sphere of it in water absorbs with its most prominent peak at 2.18 eV, where its cross-section for each volume is 23 μm² per μm³ and ε is −3.4 + 6.0i for the polarisation that absorbs most. By 5 eV that cross-section has risen further, to 101. The sphere's plasmon needs ε₁ near −3.5 and a small ε₂.", "From 0.51 eV to 1.37 eV, ε₁ is negative for one polarisation and positive for another, and that is the widest of several such stretches. But to count as hyperbolic it has to be larger in size than ε₂ in both, and no such range is 0.05 eV wide. Within that stretch it comes nearest at 1.04 eV, where ε is 14 + 40i across c and −25 + 42i along c."]}, "run_times": {"this_property": ["r²SCAN single point with independent-particle optics (8 atoms, 432 k-points, 70 empty bands): 21 min on 4 vCPUs (AMD EPYC)."]}}